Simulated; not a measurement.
{"formula": "Ba2Cu2Te4O11Br2", "space_group": "P-1", "property": "magnetic ground state among collinear orders", "method": {"name": "r²SCAN", "program": "dft", "known_error": "On insulators without a U in our tests, it told rightly whether a magnet has a net moment or is an antiferromagnet in 124 of 135, missed measured ordered moments by 0.4 μB on average, and gave an order to 9 of 22 that really have none. Its competing phases and elements may have used any of our builds. Put on one zero, their energies agreed within 0.13 meV per atom in nine of ten, but about one magnetic run in fifty ended in another state."}, "notes": ["The moments are spins alone, and a site's is that within a sphere whose radius is about 0.4 of its atom's shortest bond.", "A label such as Cu1 counts that element's sites, in the structure's order.", "The values with spin–orbit coupling rest on a further run, with no atom moved and the spins started along c. All the others leave it out."], "caution": "Some of these results are doubtful; see the notes after them.", "structure": {"cell": {"a": 9.292, "b": 9.295, "c": 9.557, "alpha": 99.55, "beta": 99.48, "gamma": 108.4}, "sites": [["Ba", "2i", 0.232, 0.482, 0.431], ["Ba", "2i", 0.2652, 0.0176, 0.5699], ["Cu", "2i", 0.0498, 0.2996, 0.6976], ["Cu", "2i", 0.4519, 0.2021, 0.3039], ["Te", "2i", 0.0431, 0.0674, 0.2165], ["Te", "2i", 0.2036, 0.6955, 0.7988], ["Te", "2i", 0.3152, 0.793, 0.2134], ["Te", "2i", 0.4438, 0.4587, 0.8044], ["Br", "2i", 0.1114, 0.3582, 0.0511], ["Br", "2i", 0.3309, 0.0839, 0.9503], ["O", "2i", 0.0076, 0.077, 0.6654], ["O", "2i", 0.0384, 0.7987, 0.6759], ["O", "2i", 0.0722, 0.5065, 0.6662], ["O", "2i", 0.1722, 0.7392, 0.3302], ["O", "2i", 0.2455, 0.1766, 0.3364], ["O", "2i", 0.2587, 0.322, 0.672], ["O", "2i", 0.3255, 0.7605, 0.6652], ["O", "2i", 0.3459, 0.5994, 0.8874], ["O", "2i", 0.4265, 0.9936, 0.3314], ["O", "2i", 0.4491, 0.7078, 0.3124], ["O", "2i", 0.4872, 0.4239, 0.33]], "relaxed_in": "r²SCAN", "starting_structure": "a calculated one from the Materials Project"}, "values": {"magnetic_order": "ferrimagnetic", "kind_of_order_is_decided_in_this_method": true, "net_moment_μB_per_formula_unit": 0.0, "site_moments_μB": {"Cu1": 0.67, "Cu2": -0.67, "O1": 0.06, "O3": 0.07, "O4": 0.06, "O5": -0.06, "O6": 0.07, "O7": -0.07, "O9": -0.06, "O11": -0.07}, "with_spin_orbit": {"sizes_of_spin_moments_μB": {"Cu": 0.67}}, "without_it_on_the_same_k_points": {"sizes_of_spin_moments_μB": {"Cu": 0.67}}, "list_of_orders": [{"order": "spins opposed in all of the Cu1–Cu2 pairs at 5.42 Å, all of the Cu2–Cu2 pairs at 5.86 Å, half of the Cu1–Cu2 pairs at 5.88 Å and none of the Cu1–Cu1 pairs at 6.70 Å", "energy_meV_per_magnetic_atom": -14.3}, {"order": "spins opposed in all of the Cu1–Cu2 pairs at 5.42 Å, none of the Cu2–Cu2 pairs at 5.86 Å, half of the Cu1–Cu2 pairs at 5.88 Å and all of the Cu1–Cu1 pairs at 6.70 Å", "energy_meV_per_magnetic_atom": -14.3}, {"order": "spins opposed in all of the Cu1–Cu2 pairs at 5.42 Å, none of the Cu2–Cu2 pairs at 5.86 Å, half of the Cu1–Cu2 pairs at 5.88 Å and none of the Cu1–Cu1 pairs at 6.70 Å", "energy_meV_per_magnetic_atom": -14.3}, {"order": "the ground state's order (spins opposed in all of the Cu1–Cu2 pairs at 5.42 Å, none of the Cu2–Cu2 pairs at 5.86 Å, all of the Cu1–Cu2 pairs at 5.88 Å and none of the Cu1–Cu1 pairs at 6.70 Å)", "energy_meV_per_magnetic_atom": -13.6}, {"order": "parallel spins", "energy_meV_per_magnetic_atom": 0}]}, "ground_state": {"method": "r²SCAN", "program": "dft", "energy_above_hull_meV_per_atom": 0}, "notes_on_the_results": {"notes": ["By their coarse meshes of k-points, the list's energies can be several meV off.", "Its opposed Cu moments are equal, as in an antiferromagnet, and it counts as ferrimagnetic only because no symmetry relates their sites. Spins are opposed in all of the Cu1–Cu2 pairs at 5.42 Å and in all at 5.45 Å.", "No state is clearly lower than this one, of those found from 35 collinear starts. The list's distances and energies, per Cu, are from rougher runs with fewer k-points, on the structure relaxed from parallel spins. With the two compared states relaxed and with the full k-points, this state lies 13.7 meV per Cu below parallel spins. The list leaves out further states, from −14.3 up.", "Without a U, the gap in r²SCAN of a compound with moments on an open d shell can be several times too narrow."]}}